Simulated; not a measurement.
{"molecule": "ScCl2(OMe)", "what": "The cross section and rate for the ionisation of dichloro(methoxo)scandium by electrons, with its polarisability, in the gas", "formula": "CH3Cl2OSc", "ligands": {"OMe": "methoxo"}, "about": "Each species is calculated as one molecule in vacuum, in its lowest form found. Molecules are chosen to fill series, and some have never been made.", "series": ["The ions of MCl2(OMe), in the gas", "The ions of ScCl2X, in the gas", "The ions of ScCl₃₋ₙ(OMe)ₙ, in the gas"], "method": {"structure": "The lowest form found of the neutral, a singlet, from starts that the learned potential OrbMol-v2 proposed. It was relaxed in ωB97X-D3(BJ), in PySCF.", "cross_section": "The binary-encounter-Bethe (BEB) model of Kim and Rudd (Phys. Rev. A 50, 3954), a formula with no fitted constant, on the binding and kinetic energies of Hartree–Fock orbitals from PySCF 2.15.1. Those are in def2-TZVP. The level with the largest share (59%) of the orbital that ωB97X-D3(BJ)'s ion lacks is moved to ωB97M-V's vertical ionisation energy, as is any that lies above that, and the others keep Hartree–Fock's energies, which are often too deep. The rates depend strongly on those levels, so they're rougher than the peak. It's the total over all the ions that a collision gives, but leaves out excitation followed by autoionisation. Orbitals of like energies are listed together. Atoms beyond Ne have that basis uncontracted, and SBKJC core potentials, after Huo and Kim (Chem. Phys. Lett. 319, 576). Ionisation from those cores is left out.", "on_G₀W₀'s_levels": "The same sum, on ωB97X-D3(BJ)'s orbitals in that basis, with their binding energies from PySCF's G₀W₀ (density-fitted, by analytic continuation), and with no level moved. Each estimates a band of the photoelectron spectrum, without spin–orbit coupling, though beyond about 20 eV a real band often breaks up into satellites. Levels that DFT puts deeper than 40 eV only keep DFT's energies, and are marked so. A level's make-up is Löwdin's, in the free atoms' orbitals.", "dipole_and_polarisability": "ωB97M-V without its VV10 term, in PySCF, with all electrons in x2c-TZVPPall and diffuse functions. The polarisability is the electronic part alone, from the dipole in small static fields."}, "checks_against_measurements": ["On 1 measured peak cross section of a transition metal's compound, BEB on Hartree–Fock's levels is off by 0.30 Å² (2.0%), but that is too few to judge. BEB on G₀W₀'s levels is off by 9.7%.", "The rates, and the cross sections away from the peak, aren't checked.", "On 23 measured first photoelectron bands of transition metals' compounds (mostly closed shells), G₀W₀ is off by a mean of 0.25 eV (2.6%) and at most 0.7 eV, which passes the limit of 5% that was set beforehand. Their deeper levels aren't checked.", "On 16 measured polarisabilities (of hydrides, halides, three metallocenes and OsO4), ωB97M-V is off by a mean of 0.31 Å³ (3.6%), which passes the limit of 6% that was set beforehand, as do its trends. It had no case like this one, so this counts as unchecked."], "vertical_ionisation_energy_eV": {"ωB97M-V": 10.86, "PBE0-D3(BJ)": 10.37, "r²SCAN-D4": 10.04, "B2GP-PLYP-D3(BJ)": 11.0, "CCSD(T)": 11.04}, "Hartree–Fock_orbitals_[binding_eV,kinetic_eV,electrons]": [[12.0, 29.2, 2, "moved to the ionisation energy"], [12.5, 22.4, 6], [12.7, 38.6, 2], [12.7, 49.0, 2], [13.3, 32.4, 2], [13.6, 25.2, 2], [17.2, 34.8, 2], [17.3, 44.5, 4], [25.1, 44.6, 2], [28.6, 15.6, 4], [35.9, 72.1, 2], [45.9, 56.7, 6], [73.5, 32.5, 2], [307.1, 436.0, 2], [559.4, 794.4, 2]], "BEB_cross_section_Å²": {"12 eV": 0.131, "15 eV": 1.7, "20 eV": 4.85, "30 eV": 9.14, "50 eV": 12.7, "70 eV": 13.5, "100 eV": 13.2, "200 eV": 10.6, "500 eV": 6.23, "1000 eV": 3.79}, "its_peak": {"eV": 76, "Å²": 13.5}, "BEB_rate_coefficient_for_Maxwellian_electrons_m³_per_s": {"kT = 2 eV": {"value": 2.2e-16, "with_the_methods'_highest_and_lowest_ionisation_energies": [2.1e-16, 2.6e-16]}, "kT = 3 eV": {"value": 2.2e-15, "with_the_methods'_highest_and_lowest_ionisation_energies": [2.1e-15, 2.5e-15]}, "kT = 5 eV": {"value": 1.6e-14, "with_the_methods'_highest_and_lowest_ionisation_energies": [1.6e-14, 1.7e-14]}, "kT = 10 eV": {"value": 9.1e-14, "with_the_methods'_highest_and_lowest_ionisation_energies": [9e-14, 9.4e-14]}}, "on_G₀W₀'s_levels": {"G₀W₀_levels_[binding_eV,kinetic_eV,electrons,make-up]": [[11.1, 37.3, 2, "60% Cl 3p, 30% O 2p"], [11.7, 36.7, 6, "52% Cl 3p, 29% O 2p"], [11.8, 23.0, 4, "89% Cl 3p"], [12.3, 33.4, 2, "68% Cl 3p"], [12.7, 26.4, 2, "87% Cl 3p"], [15.9, 56.4, 2, "55% O 2p, 22% C 2p"], [16.1, 33.8, 4, "47% C 2p, 25% O 2p"], [22.5, 46.8, 2, "36% C 2s, 32% H 1s"], [23.9, 15.8, 4, "90% Cl 3s"], [30.7, 72.0, 2, "63% O 2s"], [40.2, 56.1, 6, "97% Sc 3p", "DFT's"], [63.0, 32.2, 2, "98% Sc 3s", "DFT's"], [281.2, 435.6, 2, "99% C 1s", "DFT's"], [523.3, 793.8, 2, "100% O 1s", "DFT's"]], "BEB_cross_section_Å²": {"12 eV": 0.213, "15 eV": 2.33, "20 eV": 5.85, "30 eV": 10.6, "50 eV": 14.4, "70 eV": 15.2, "100 eV": 14.7, "200 eV": 11.7, "500 eV": 6.86, "1000 eV": 4.16}, "its_peak": {"eV": 74, "Å²": 15.2}, "BEB_rate_coefficient_for_Maxwellian_electrons_m³_per_s": {"kT = 2 eV": 3e-16, "kT = 3 eV": 2.9e-15, "kT = 5 eV": 2e-14, "kT = 10 eV": 1.1e-13}, "agreement": "Its first level, at 11.13 eV, is 3% above ωB97M-V's vertical ionisation energy. Its peak is 12% above that on Hartree–Fock's levels, and its rate at kT = 3 eV is 30% above theirs."}, "in_ωB97M-V": {"dipole_moment_D": 3.39, "mean_polarisability_Å³": 11.8}, "atoms_in_ωB97X-D3(BJ)_Å": "Sc 0.000 0.000 0.000; Cl -0.880 -1.904 0.949; Cl -1.067 2.040 0.072; C 2.821 -0.245 -1.540; O 1.596 -0.119 -0.867; H 2.832 0.398 -2.424; H 2.974 -1.283 -1.851; H 3.642 0.050 -0.880", "run_times": ["ωB97X-D3(BJ) relaxations of a neutral species, with its vibrations, and its single points in four functionals and with spin–orbit coupling, and its ions at that structure, its Hartree–Fock orbitals and its dipole in small fields, in PySCF (8 atoms): 589 s on 4 vCPUs (Intel Xeon).", "ωB97X-D3(BJ) single points of a neutral and its cation, with the neutral's Hartree–Fock orbitals and G0W0 levels, in PySCF (8 atoms): 83 s on 4 vCPUs (Intel Xeon)."]}